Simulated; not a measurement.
{"formula": "MgZn3Se4", "space_group": "P-43m", "property": "a dopant's or impurity's charge states, levels and formation energy", "of": {"defect": "Mo on Zn's site"}, "series": ["Guests on Zn's site in MgZn3Se4 (P-43m)", "Mo on Zn's site in different crystals"], "results": {"r²SCAN": {"method": {"name": "r²SCAN supercell at one k-point, searched from several starting structures in PBEsol, corrected for its size, and set against HSE06's band edges, with the energies of the states that are stable or nearly so from a larger supercell of 96 atoms", "program": "VASP 6.6.1 for the supercells and the alignment of the band edges, and our DFT code for the host's permittivities, gap in HSE06 and competing phases, with our own scripts for the search, the relaxations and the size correction", "known_error": "As it's run here, against 33 measured levels of 4d and 5d metals on a site (21 in Si or Ge), this method was 0.18 eV off on average, or 14% of the gap (35% at worst), and mostly too high, where guessing mid-gap is 26% off. Any that it didn't find in the gap (5) count as at its edge. That passed our mark. The tests of the method as it's run here weren't blind: the calculation, and our rules for which values count, were refined after results on those cases had been seen, though nothing was fitted to them. Formation energies were checked only for 8 interstitial 3d metals in Si, and were 0.43 eV (16%) from measured ones on average, and mostly too low.", "formation_energies": "They are VASP's, all lowered by 0.02 eV, which is our DFT code's difference from it on single points at a charge of +1, each with its own elements. That is because VASP's PAW files here are lighter."}, "values": {"host_band_gap_in_HSE06_eV": 2.64, "stable_charges": [2, 1, 0, -1], "transition_levels": [{"charges": "+2/+1", "above_valence_band_eV": 1.01, "below_conduction_band_eV": 1.63}, {"charges": "+1/0", "above_valence_band_eV": 1.7, "below_conduction_band_eV": 0.94}, {"charges": "0/-1", "above_valence_band_eV": 2.51, "below_conduction_band_eV": 0.12}], "formation_energy_with_fermi_level_at_valence_band_top_eV": {"+3": 0.46, "+2": 0.04, "+1": 1.05, "0": 2.75, "-1": 5.26, "-2": 8.38}, "formation_energy_with_fermi_level_in_mid_gap_eV": 2.37, "growth_for_these_energies": {"favours_the_defect": "most", "chemical_potentials_from_elements_at_0_K_eV": {"Mo": 0.0, "Zn": -0.58}, "in_equilibrium_with": ["the phases into which the crystal would decompose, in its place", "elemental Mo", "solid MoSe₂ from the Materials Project", "solid ZnSe from the Materials Project"]}, "unpaired_electrons": {"+2": 2, "+1": 3, "0": 4, "-1": 5}}, "bader_charges": {"method": "Bader's partition of r²SCAN's density in our DFT code, on VASP's structures and spins, in units of e. They are usually much smaller than formal charges.", "by_the_cell's_charge": {"+2": {"guest": 1.31, "atom_that_it_replaces": 0.84, "nearest_neighbours": [{"element": "Se", "count": 4, "mean_charge": -0.91, "in_the_perfect_crystal": -1.04}]}, "+1": {"guest": 1.18, "atom_that_it_replaces": 0.84, "nearest_neighbours": [{"element": "Se", "count": 4, "mean_charge": -1.01, "in_the_perfect_crystal": -1.04}]}, "0": {"guest": 0.98, "atom_that_it_replaces": 0.84, "nearest_neighbours": [{"element": "Se", "count": 4, "mean_charge": -1.08, "in_the_perfect_crystal": -1.04}]}, "−1": {"guest": 0.67, "atom_that_it_replaces": 0.84, "nearest_neighbours": [{"element": "Se", "count": 4, "mean_charge": -1.13, "in_the_perfect_crystal": -1.04}]}}}, "second_code": {"method": "Our DFT code repeated the stable states in r²SCAN as single points on VASP's structures and spins, with its own PAW files and its own energies of the elements. It then searched each for a lower electronic state, with the spin free and the atoms held. The structures, the band edges, any change in a larger supercell and any hydrogen-like estimate are taken from the first calculation, so those aren't checked.", "levels_above_valence_band": {"(+2/+1)": {"VASP_eV": 1.01, "dft_eV": 0.99, "difference_as_percent_of_the_gap": -0.6}, "(+1/0)": {"VASP_eV": 1.7, "dft_eV": 1.7, "difference_as_percent_of_the_gap": -0.2}, "(0/−1)": {"VASP_eV": 2.51, "dft_eV": 2.52, "difference_as_percent_of_the_gap": 0.3}}, "formation_energy_from_the_elements_in_mid_gap": {"VASP_eV": 2.97, "dft_eV": 2.95, "difference_as_percent": -0.7}, "search_by_charge": {"+2": "It found no state more than 0.05 eV lower.", "+1": "It found no state more than 0.05 eV lower.", "0": "It found no state more than 0.05 eV lower.", "−1": "It found no state more than 0.05 eV lower."}}}, "HSE06": {"method": {"name": "HSE06 supercell at one k-point, with the atoms relaxed from where r²SCAN left them after a search in PBEsol, and corrected for its size, with r²SCAN's changes of energy in a larger supercell of 96 atoms", "program": "Our DFT code, after the semilocal runs in VASP 6.6.1, with our own scripts for the search, the relaxations and the size correction", "known_error": "As it's run here, against 33 measured levels of 4d and 5d metals on a site (21 in Si or Ge), this method was 0.12 eV off on average, or 10% of the gap (32% at worst), and mostly too high, where guessing mid-gap is 26% off. Any that it didn't find in the gap (6) count as at its edge. That passed our mark. The tests of the method as it's run here weren't blind: the calculation, and our rules for which values count, were refined after results on those cases had been seen, though nothing was fitted to them."}, "values": {"host_band_gap_eV": 2.64, "stable_charges": [2, 1, 0, -1], "transition_levels": [{"charges": "+2/+1", "above_valence_band_eV": 0.83, "below_conduction_band_eV": 1.81}, {"charges": "+1/0", "above_valence_band_eV": 1.59, "below_conduction_band_eV": 1.05}, {"charges": "0/-1", "above_valence_band_eV": 2.53, "below_conduction_band_eV": 0.1}], "capture_of_a_carrier": {"charge_before": 0, "captures": "hole", "zero_phonon_line_eV": 1.59, "relaxation_energy_eV": 0.35, "mean_phonon_energy_meV": 25, "huang_rhys_factor": 14.2, "classical_barrier_to_nonradiative_capture_eV": 1.08, "emission_peak_if_radiative_eV": 1.24, "emission_width_at_300_K_eV": 0.33}}}, "DD-RSH-CAM": {"method": {"name": "DD-RSH-CAM supercell at one k-point, with the atoms relaxed from where r²SCAN left them after a search in PBEsol, and corrected for its size, with r²SCAN's changes of energy in a larger supercell of 96 atoms", "program": "Our DFT code, after the semilocal runs in VASP 6.6.1, with our own scripts for the search, the relaxations and the size correction", "known_error": "As it's run here, against 31 measured levels of 4d and 5d metals on a site (21 in Si or Ge), this method was 0.17 eV off on average, or 13% of the gap (32% at worst), and mostly too high, where guessing mid-gap is 25% off. Any that it didn't find in the gap (6) count as at its edge. That passed our mark. It gave no value for 2 more. The tests of the method as it's run here weren't blind: the calculation, and our rules for which values count, were refined after results on those cases had been seen, though nothing was fitted to them."}, "values": {"host_band_gap_eV": 3.37, "stable_charges": [2, 1, 0, -1], "transition_levels": [{"charges": "+2/+1", "above_valence_band_eV": 1.03, "below_conduction_band_eV": 2.35}, {"charges": "+1/0", "above_valence_band_eV": 1.86, "below_conduction_band_eV": 1.52}, {"charges": "0/-1", "above_valence_band_eV": 2.91, "below_conduction_band_eV": 0.46}]}}}, "formation_energy_from_the_elements_in_mid_gap": {"about": "The guest comes from its element at 0 K, and any atom that it replaces returns to its own, so no compound limits their chemical potentials. The Fermi level is in the middle of HSE06's gap, and each method has its own lowest charge there. The elements have r²SCAN's structures and magnetic orders in each method, but for weak moments and moves worth under 0.05 eV, and any change that r²SCAN found in a larger supercell is added in each. Unless it's noted otherwise, the r²SCAN and rev-vdW-DF2 values are VASP's, shifted by our DFT code's difference from it on single points in r²SCAN. The HSE06 value comes from the same code and supercells as its levels, with no dispersion forces. The rev-vdW-DF2 value comes from single points in VASP on r²SCAN's structures and spins, at each charge within 0.5 eV of the lowest in r²SCAN. HSE06's and rev-vdW-DF2's formation energies haven't been checked against measurements. HSE06's value rests on elemental Mo, and a hybrid is poorly suited to a metal with partly filled d bands.", "r²SCAN": {"program": "VASP, shifted towards our DFT code", "charge": 1, "energy_eV": 2.95}, "HSE06": {"program": "our DFT code", "charge": 1, "energy_eV": 2.91, "by_charge_with_fermi_level_at_valence_band_top_eV": {"+2": 0.76, "+1": 1.59, "0": 3.18, "−1": 5.72}}, "rev-vdW-DF2": {"program": "VASP, shifted towards our DFT code", "charge": 1, "energy_eV": 3.39}, "agreement": {"on_the_sign": "they agree", "spread_eV": 0.48, "spread_as_percent_of_the_mean_size": 16}}, "explaining_quantities": {"about": "These are for the first supercell, and the charges that came out stable, except those whose energy is only an estimate. Each functional relaxes from the last one's structure, and stops once it's predicted to gain under 8 meV more (16 in r²SCAN, after its first step), so distances may be a few hundredths of an Å off its own minimum, or still the last one's. One k-point can split bonds that should be equal, by as much as 6% for a soft centre in a narrow gap, and so a splitting of that size doesn't show a real distortion. A guest's move off its site may be false too. Orbitals are Kohn–Sham ones at the supercell's one k-point, which misses the band edges, and count from that functional's own valence-band top with no correction for the cell's charge, so they aren't transition levels. The nearest atoms needn't all be bonded.", "host_band_edges_on_r²SCAN's_structure_with_the_mean_potentials_aligned": {"r²SCAN": {"valence_band_top_eV": 0.0, "conduction_band_bottom_eV": 2.12}, "HSE06": {"valence_band_top_eV": -0.35, "conduction_band_bottom_eV": 2.29}}, "host_static_permittivity_in_r²SCAN_principal_values": [8.8, 8.8, 8.8], "r²SCAN": {"moments_and_shares": "within VASP's atomic spheres", "nearest_atoms_of_the_replaced_atom_Å": {"Se": [2.46, 2.46, 2.47, 2.47]}, "by_charge": {"+2": {"nearest_atoms_Å": {"Se": [2.46, 2.46, 2.46, 2.47]}, "guest_off_its_site_Å": 0.02, "largest_move_of_a_host_atom_Å": 0.14, "the_cell's_moment_μB": 2, "moment_on_the_guest_μB": 1.68, "highest_filled_orbital": {"eV": -0.16, "percent_on_the_guest": 54}, "lowest_empty_orbital": {"eV": 1.25, "percent_on_the_guest": 66}}, "+1": {"nearest_atoms_Å": {"Se": [2.53, 2.54, 2.55, 2.55]}, "guest_off_its_site_Å": 0.02, "largest_move_of_a_host_atom_Å": 0.15, "the_cell's_moment_μB": 3, "moment_on_the_guest_μB": 2.46, "highest_filled_orbital": {"eV": 0.93, "percent_on_the_guest": 65}, "lowest_empty_orbital": {"eV": 1.52, "percent_on_the_guest": 68}}, "0": {"nearest_atoms_Å": {"Se": [2.57, 2.57, 2.61, 2.62]}, "guest_off_its_site_Å": 0.13, "largest_move_of_a_host_atom_Å": 0.21, "the_cell's_moment_μB": 4, "moment_on_the_guest_μB": 3.11, "highest_filled_orbital": {"eV": 1.44, "percent_on_the_guest": 71}, "lowest_empty_orbital": {"eV": 1.99, "percent_on_the_guest": 71}}, "-1": {"nearest_atoms_Å": {"Se": [2.66, 2.66, 2.67, 2.67]}, "guest_off_its_site_Å": 0.03, "largest_move_of_a_host_atom_Å": 0.22, "the_cell's_moment_μB": 5, "moment_on_the_guest_μB": 3.67, "highest_filled_orbital": {"eV": 2.06, "percent_on_the_guest": 76}, "lowest_empty_orbital": {"eV": 3.64, "percent_on_the_guest": 6}}}}, "HSE06": {"moments_and_shares": "Hirshfeld's and Voronoi's, in our DFT code", "nearest_atoms_of_the_replaced_atom_Å": {"Se": [2.46, 2.46, 2.47, 2.47]}, "by_charge": {"+2": {"nearest_atoms_Å": {"Se": [2.43, 2.43, 2.44, 2.44]}, "guest_off_its_site_Å": 0.02, "largest_move_of_a_host_atom_Å": 0.14, "the_cell's_moment_μB": 2, "moment_on_the_guest_μB": 1.64, "highest_filled_orbital": {"eV": -0.31, "percent_on_the_guest": 30}, "lowest_empty_orbital": {"eV": 1.87, "percent_on_the_guest": 50}}, "+1": {"nearest_atoms_Å": {"Se": [2.51, 2.51, 2.52, 2.52]}, "guest_off_its_site_Å": 0.03, "largest_move_of_a_host_atom_Å": 0.13, "the_cell's_moment_μB": 3, "moment_on_the_guest_μB": 2.48, "highest_filled_orbital": {"eV": 0.75, "percent_on_the_guest": 47}, "lowest_empty_orbital": {"eV": 2.19, "percent_on_the_guest": 52}}, "0": {"nearest_atoms_Å": {"Se": [2.57, 2.57, 2.58, 2.59]}, "guest_off_its_site_Å": 0.08, "largest_move_of_a_host_atom_Å": 0.19, "the_cell's_moment_μB": 4, "moment_on_the_guest_μB": 3.22, "highest_filled_orbital": {"eV": 1.31, "percent_on_the_guest": 53}, "lowest_empty_orbital": {"eV": 2.75, "percent_on_the_guest": 54}}, "-1": {"nearest_atoms_Å": {"Se": [2.62, 2.62, 2.63, 2.63]}, "guest_off_its_site_Å": 0.03, "largest_move_of_a_host_atom_Å": 0.19, "the_cell's_moment_μB": 5, "moment_on_the_guest_μB": 3.86, "highest_filled_orbital": {"eV": 2.08, "percent_on_the_guest": 57}, "lowest_empty_orbital": {"eV": 4.21, "percent_on_the_guest": 4}}}}, "DD-RSH-CAM": {"moments_and_shares": "Hirshfeld's and Voronoi's, in our DFT code", "nearest_atoms_of_the_replaced_atom_Å": {"Se": [2.47, 2.47, 2.47, 2.47]}, "by_charge": {"+2": {"nearest_atoms_Å": {"Se": [2.44, 2.44, 2.44, 2.44]}, "guest_off_its_site_Å": 0.01, "largest_move_of_a_host_atom_Å": 0.13, "the_cell's_moment_μB": 2, "moment_on_the_guest_μB": 1.73, "highest_filled_orbital": {"eV": -0.47, "percent_on_the_guest": 13}, "lowest_empty_orbital": {"eV": 2.41, "percent_on_the_guest": 50}}, "+1": {"nearest_atoms_Å": {"Se": [2.5, 2.51, 2.51, 2.51]}, "guest_off_its_site_Å": 0.05, "largest_move_of_a_host_atom_Å": 0.15, "the_cell's_moment_μB": 3, "moment_on_the_guest_μB": 2.54, "highest_filled_orbital": {"eV": 0.62, "percent_on_the_guest": 42}, "lowest_empty_orbital": {"eV": 2.8, "percent_on_the_guest": 52}}, "0": {"nearest_atoms_Å": {"Se": [2.57, 2.57, 2.58, 2.59]}, "guest_off_its_site_Å": 0.09, "largest_move_of_a_host_atom_Å": 0.19, "the_cell's_moment_μB": 4, "moment_on_the_guest_μB": 3.29, "highest_filled_orbital": {"eV": 1.24, "percent_on_the_guest": 50}, "lowest_empty_orbital": {"eV": 3.44, "percent_on_the_guest": 54}}, "-1": {"nearest_atoms_Å": {"Se": [2.62, 2.63, 2.63, 2.63]}, "guest_off_its_site_Å": 0.03, "largest_move_of_a_host_atom_Å": 0.19, "the_cell's_moment_μB": 5, "moment_on_the_guest_μB": 3.94, "highest_filled_orbital": {"eV": 2.11, "percent_on_the_guest": 57}, "lowest_empty_orbital": {"eV": 4.93, "percent_on_the_guest": 3}}}}}, "structure": {"host": {"relaxed_in": "r²SCAN", "relaxed_by": "our DFT code", "cell": {"a": 5.738}, "sites": [["Mg", "1a", 0, 0, 0], ["Zn", "3c", 0, 0.5, 0.5], ["Se", "4e", 0.2562, 0.2562, 0.2562]], "starting_structure": "an ordered model of a disordered alloy, made by putting other elements into a structure from the Materials Project or the Crystallography Open Database and relaxing it with the learned potential PET-OMat"}, "defect_in_r²SCAN": {"supercell_vectors_Å": [[-5.738, -5.738, 5.738], [-5.738, 5.738, 5.738], [-5.738, 0.0, -11.475]], "the_16_nearest_atoms_from_the_guest_by_charge_Å": {"+2": [["Se", 1.49, 1.38, 1.38], ["Se", -1.48, 1.38, -1.39], ["Se", 1.48, -1.4, -1.39], ["Se", -1.48, -1.4, 1.38], ["Mg", 0.06, -2.9, 2.89], ["Mg", -0.05, -2.9, -2.9], ["Mg", -0.02, 2.89, 2.91], ["Mg", 0.03, 2.89, -2.92], ["Zn", -2.94, 0.07, 2.93], ["Zn", -2.95, 2.93, 0.07], ["Zn", -2.93, -2.96, -0.11], ["Zn", 2.94, 0.08, -2.94], ["Zn", 2.94, -0.1, 2.94], ["Zn", 2.94, -2.95, 0.1], ["Zn", 2.96, 2.93, -0.08], ["Zn", -2.94, -0.1, -2.96]], "+1": [["Se", 1.59, 1.41, 1.38], ["Se", -1.59, 1.42, -1.37], ["Se", 1.62, -1.36, -1.41], ["Se", -1.62, -1.36, 1.42], ["Mg", -0.03, -2.8, -2.82], ["Mg", 0.03, -2.8, 2.83], ["Mg", -0.02, 2.87, -2.85], ["Mg", 0.02, 2.87, 2.85], ["Zn", -2.97, -2.9, -0.05], ["Zn", 2.97, -2.9, 0.05], ["Zn", -2.96, -0.03, -2.91], ["Zn", 2.96, -0.03, 2.92], ["Zn", 2.96, 2.94, -0.05], ["Zn", 2.98, 0.09, -2.92], ["Zn", -2.98, 0.09, 2.93], ["Zn", -2.96, 2.95, 0.06]], "0": [["Se", -1.62, -1.26, 1.54], ["Se", 1.63, -1.27, -1.53], ["Se", -1.57, 1.48, -1.47], ["Se", 1.57, 1.48, 1.49], ["Mg", 0.0, -2.7, -2.86], ["Mg", 0.0, -2.7, 2.88], ["Zn", -2.91, -2.71, 0.01], ["Zn", 2.92, -2.71, 0.0], ["Mg", -0.02, 2.96, -2.84], ["Mg", 0.03, 2.96, 2.86], ["Zn", -2.88, 2.97, 0.0], ["Zn", 2.88, 2.97, 0.02], ["Zn", -2.94, 0.1, -2.93], ["Zn", 2.94, 0.11, 2.95], ["Zn", 2.99, 0.15, -2.96], ["Zn", -2.98, 0.15, 2.98]], "-1": [["Se", -1.65, 1.49, -1.47], ["Se", 1.63, -1.52, -1.46], ["Se", 1.64, 1.48, 1.5], ["Se", -1.62, -1.5, 1.5], ["Mg", -0.03, 2.84, -2.81], ["Mg", -0.01, -2.85, -2.8], ["Mg", 0.02, 2.83, 2.85], ["Mg", 0.01, -2.85, 2.85], ["Zn", 2.92, -0.03, -2.85], ["Zn", 2.93, 2.88, 0.01], ["Zn", -2.94, 0.01, -2.87], ["Zn", -2.93, 2.89, 0.02], ["Zn", -2.94, -0.03, 2.89], ["Zn", 2.93, 0.01, 2.91], ["Zn", -2.94, -2.92, 0.05], ["Zn", 2.94, -2.94, -0.01]]}}}, "notes": {"on all the methods": ["Charges from +4 to −4 were calculated, in a supercell of 48 atoms whose images lie 9.9 Å apart. There, at one mean-value k-point, away from Γ, VASP relaxed 77 defect structures with PBEsol, and then, with r²SCAN, the best at each charge that the defect held. A relaxation stops, often at its first step in the second functional, once it is predicted to gain under 4 meV more in the first or 8 meV in the second (16 after its first step), and that gain is counted. One that runs out of steps may have up to 50 meV left. The size correction (after Kumagai and Oba) uses a static permittivity of 8.8. Of the structures in PBEsol, 32 began from random distortions, at charges of +3, +2, +1, 0, −1 and −2. Where PBEsol left other forms near the best there, the lowest few were relaxed in r²SCAN too. Last, seven in PBEsol began from the best structure of a nearby charge. That stage found no clearly lower state that is counted. Afterwards the best structure was relaxed again in r²SCAN with another net moment: 4 μB at 0. Such starting structures were picked by the spins that a hybrid or a second code had found in a first pass, by close d orbitals, or by the next charge's new spin. That gave a lower state, in the first supercell by 0.54 eV at 0 (from 2 to 4 μB).", "Only the nearest neighbours are listed, so longer bonds may be left out.", "Every value leaves out spin–orbit coupling, which in r²SCAN narrows the host's gap by 0.12 eV (6%).", "The host was relaxed with its symmetry kept. On a coarser k-mesh that both codes took, VASP's gap with the supercell's PAW files differs from our DFT code's in HSE06 by −0.017 eV (−0.7%), and in DD-RSH-CAM by −0.040 eV (−1.2%).", "DD-RSH-CAM's share of exact exchange comes from the electronic permittivity in r²SCAN, and wasn't made self-consistent. Fitted to the screening in the random-phase approximation on r²SCAN's bands, its inverse range is 1.21 Å⁻¹.", "The search can still miss a lower structure. In 91 settled defects of a random sample, twelve further random starting structures at each charge that they held lowered the least energy at some Fermi level by over 0.1 eV in 11, in r²SCAN's first supercell. The median of those falls was 0.4 eV (17% of the gap), and the largest 1.9 eV. Counting unstable charges too, 27 of 424 states fell by over 0.1 eV. This record's values include no such further random structures.", "To scale any error here, 0.1 eV is 3.8% of this crystal's gap in HSE06. The tests and other runs of ours that the methods' notes cite mostly used earlier builds of the programs."], "on r²SCAN": ["Aligned by the mean electrostatic potential, HSE06's valence-band top lies 0.35 eV below r²SCAN's, and its conduction-band bottom 0.17 eV above r²SCAN's, whose gap is 2.12 eV with the supercell's settings. Unless it is said below, a deep level stays put while those edges move, so its depth changes by that edge's shift.", "That changed their energies by −0.07 eV at +2, −0.05 eV at +1, 0.00 eV at 0 and −0.03 eV at −1. The results include those changes, while the structures and the relaxation that follows a capture are the first cell's. Any other charge takes the change of the nearest one that was repeated. Counting from the valence-band top, the first cell alone gave (+2/+1) at 0.98 eV; (+1/0) at 1.65 eV; (0/−1) at 2.54 eV.", "At a charge of +2, with two unpaired electrons and 94% of the atoms' spin on one Mo, it has 4 Se at 2.46 Å, where Zn had 4 Se at 2.46 Å. At a charge of +1, with three unpaired electrons and 95% of the atoms' spin on one Mo, it has 4 Se at 2.54 Å, where Zn had 4 Se at 2.46 Å. At a charge of 0, with four unpaired electrons and 95% of the atoms' spin on one Mo, it has 4 Se at 2.57 to 2.62 Å, where Zn had 4 Se at 2.46 Å. At a charge of −1, with five unpaired electrons and 94% of the atoms' spin on one Mo, it has 4 Se at 2.67 Å, where Zn had 4 Se at 2.46 Å.", "These energies put the crystal 14 meV per atom above its competing phases of other formulas, which is within the functional's error, so it is taken as level with them, which narrows the chemical potentials' range or fixes them.", "Of that relaxation, 0.09 eV is the correction for the cell's size, mostly for the ions' polarisation beyond it. The motion and its forces are only those within the cell. By the forces that set off that motion, the phonons' mean energy is 23 meV, and so the Huang–Rhys factor is 15. That makes the band 0.21 eV wide at half its height in the cold, and 0.33 eV at 300 K. The two states' parabolas cross 1.2 eV up, which is the classical barrier to capture without light. Any error in HSE06's gap passes into these energies. Stiff modes rule the phonons' mean energy, so the Huang–Rhys factor is a lower bound. This isn't the light of a transition within Mo's own d or f shells, which wasn't calculated. In our tests of an earlier version of this method in GaN, emission peaks were 0.15 to 0.9 eV too low, or 4 to 26% of its gap.", "Where Mo has a partly filled d or f shell, its levels are less sure, since r²SCAN misplaces such a shell.", "With the Fermi level at the valence-band top, the formation energy is 1.09 eV at a charge of +4, 11.90 eV at −3 and 16.25 eV at −4. By these runs those charges are never stable, and in a larger cell the defect may not keep them.", "At a charge of −2, where it isn't stable, the last carriers may be the band's own, which only so small a cell holds near the defect. The size correction reaches 2.1 eV in the first supercell, so the energy at a charge of +3 is less sure. The level (0/−1) lies inside r²SCAN's own conduction band, and would leave the gap if it moved with that edge to HSE06's. HSE06 often makes so wide a gap too narrow, by a few tenths of an eV or, in the widest, by over 2 eV, so levels may lie further from one edge or both than is given, and one just inside the true gap may be missed. The edges' error also passes into the formation energies of charged states, and of those with a shallow or localised carrier.", "The chemical potentials rest on energies at 0 K in r²SCAN, by our DFT code, of the elements, the host and any competing phases, each relaxed within its symmetry and searched for lower magnetic states in small cells. Those phases were picked from lists of known and predicted crystals by earlier calculations and learned potentials' estimates, so one may have been missed. Unmeasured cells that seem to be only the host with a little of the guest weren't counted."], "on HSE06": ["Our DFT code then relaxed the perfect cell and eleven of the defect's structures in HSE06, on the same lattice. The perfect cell's atoms hardly moved. The valence-band top and the gap of 2.64 eV are HSE06's by our DFT code for the crystal's own cell, whose atoms were relaxed likewise, but on a k-mesh and with its symmetry kept. That hardly changed the gap.", "At each structure's end our DFT code searched for a lower electronic state, with the net spin free. The atoms were held in that search, so it can miss a state that is lower only once they have moved. For the states that count it found none more than 0.03 eV lower.", "That changed their energies by −0.07 eV at +2, −0.05 eV at +1, 0.00 eV at 0 and −0.03 eV at −1. HSE06 wasn't run in that cell, and its energies at those charges are given the same changes. Any other charge takes the change of the nearest one that was repeated.", "As the Fermi level rises through the gap, the defect's charge goes from +2 to +1, then 0, then −1. (+2/+1) lies 0.83 eV above the valence-band top and 1.81 eV below the conduction-band bottom. (+1/0) lies 1.59 eV above the valence-band top and 1.05 eV below the conduction-band bottom. (0/−1) lies 2.53 eV above the valence-band top and 0.10 eV below the conduction-band bottom.", "Counting from the valence-band top, the study from r²SCAN's energies, in the same gap, has (+2/+1) at 1.01 eV; (+1/0) at 1.70 eV; (0/−1) at 2.51 eV.", "At a charge of +2, with two unpaired electrons and 82% of the atoms' spin on one Mo, it has 4 Se at 2.44 Å, where Zn had 4 Se at 2.46 Å. At a charge of +1, with three unpaired electrons and 83% of the atoms' spin on one Mo, it has 4 Se at 2.51 Å, where Zn had 4 Se at 2.46 Å. At a charge of 0, with four unpaired electrons and 81% of the atoms' spin on one Mo, it has 4 Se at 2.58 Å, where Zn had 4 Se at 2.46 Å. At a charge of −1, with five unpaired electrons and 77% of the atoms' spin on one Mo, it has 4 Se at 2.62 Å, where Zn had 4 Se at 2.46 Å.", "The defect's own relaxation in HSE06 gained 0.03 eV at +4, 0.03 eV at +3, 0.02 eV at +2, 0.02 eV at +1, 0.01 eV at 0, 0.02 eV at −1, 0.02 eV at −2, 0.02 eV at −3 and 0.02 eV at −4.", "At a charge of 0 the defect can capture a hole from the valence-band top, which frees 1.59 eV. The atoms then move, by 3.6 amu^½ Å in mass-weighted distance, and give 0.35 eV to phonons, so the emission peaks at 1.24 eV. Of that relaxation, 0.11 eV is the correction for the cell's size, mostly for the ions' polarisation beyond it. The motion and its forces are only those within the cell. By the forces that set off that motion, the phonons' mean energy is 25 meV, and so the Huang–Rhys factor is 14. That makes the band 0.22 eV wide at half its height in the cold, and 0.33 eV at 300 K. The two states' parabolas cross 1.1 eV up, which is the classical barrier to capture without light. Any error in HSE06's gap passes into these energies. Stiff modes rule the phonons' mean energy, so the Huang–Rhys factor is a lower bound. This isn't the light of a transition within Mo's own d or f shells, which wasn't calculated. This hybrid's light, as it's calculated here, wasn't checked against measurement.", "Where Mo has a partly filled d or f shell, its levels are less sure, since its starting structures and spins come from semilocal functionals, and a hybrid too can misplace such a shell.", "The level (0/−1) lies so near the conduction-band bottom that the charge −1 may not be stable. HSE06 often makes so wide a gap too narrow, by a few tenths of an eV or, in the widest, by over 2 eV, so levels may lie further from one edge or both than is given, and one just inside the true gap may be missed."], "on DD-RSH-CAM": ["Our DFT code then relaxed the perfect cell and eleven of the defect's structures in DD-RSH-CAM, on the same lattice. The perfect cell's atoms moved by up to 0.02 Å, which gained 0.03 eV, and the defect's structures were given the same moves beforehand. The valence-band top and the gap of 3.37 eV are DD-RSH-CAM's by our DFT code for the crystal's own cell, whose atoms were relaxed likewise, but on a k-mesh and with its symmetry kept. That widened the gap by 0.01 eV. DD-RSH-CAM's share of exact exchange falls from 100% at short range to 17% at long range, which is the inverse of the crystal's electronic permittivity, and is half way between at 0.4 Å.", "At each structure's end our DFT code searched for a lower electronic state, with the net spin free. The atoms were held in that search, so it can miss a state that is lower only once they have moved. For the states that count it found none more than 0.03 eV lower.", "That changed their energies by −0.07 eV at +2, −0.05 eV at +1, 0.00 eV at 0 and −0.03 eV at −1. DD-RSH-CAM wasn't run in that cell, and its energies at those charges are given the same changes. Any other charge takes the change of the nearest one that was repeated.", "Counting from the valence-band top, the study from r²SCAN's energies, in HSE06's gap of 2.6 eV, has (+2/+1) at 1.01 eV; (+1/0) at 1.70 eV; (0/−1) at 2.51 eV.", "At a charge of +2, with two unpaired electrons and 86% of the atoms' spin on one Mo, it has 4 Se at 2.44 Å, where Zn had 4 Se at 2.47 Å. At a charge of +1, with three unpaired electrons and 85% of the atoms' spin on one Mo, it has 4 Se at 2.51 Å, where Zn had 4 Se at 2.47 Å. At a charge of 0, with four unpaired electrons and 82% of the atoms' spin on one Mo, it has 4 Se at 2.58 Å, where Zn had 4 Se at 2.47 Å. At a charge of −1, with five unpaired electrons and 79% of the atoms' spin on one Mo, it has 4 Se at 2.63 Å, where Zn had 4 Se at 2.47 Å.", "The defect's own relaxation in DD-RSH-CAM gained 0.06 eV at +4, 0.05 eV at +3, 0.04 eV at +2, 0.04 eV at +1, 0.01 eV at 0, 0.02 eV at −1, 0.04 eV at −2, 0.06 eV at −3 and 0.06 eV at −4.", "Of that relaxation, 0.11 eV is the correction for the cell's size, mostly for the ions' polarisation beyond it. The motion and its forces are only those within the cell. By the forces that set off that motion, the phonons' mean energy is 26 meV, and so the Huang–Rhys factor is 14. That makes the band 0.23 eV wide at half its height in the cold, and 0.34 eV at 300 K. The two states' parabolas cross 1.5 eV up, which is the classical barrier to capture without light. Any error in DD-RSH-CAM's gap passes into these energies. Stiff modes rule the phonons' mean energy, so the Huang–Rhys factor is a lower bound. This isn't the light of a transition within Mo's own d or f shells, which wasn't calculated. This hybrid's light, as it's calculated here, wasn't checked against measurement.", "Where Mo has a partly filled d or f shell, its levels are less sure, since its starting structures and spins come from semilocal functionals, and a hybrid too can misplace such a shell."]}, "run_times": ["HSE06 single point, with a search for lower states, in our DFT code, 2 runs (48 atoms): 113 to 418 s each on 8 vCPUs (AMD EPYC, Intel Xeon).", "HSE06 relaxation, with a search for lower states, in our DFT code, 12 runs (48 atoms): 54 to 969 s each on 8 vCPUs (AMD EPYC, Intel Xeon).", "HSE06 band edges of the host in our DFT code (8 atoms): 8 s on 16 vCPUs (AMD EPYC).", "HSE06 relaxation of the host's own cell in our DFT code (8 atoms): 14 s on 8 vCPUs (AMD EPYC).", "HSE06 band edges of the host in our DFT code (8 atoms): 13 s on 8 vCPUs (AMD EPYC).", "DD-RSH-CAM single point, with a search for lower states, in our DFT code, 2 runs (48 atoms): 151 to 1,161 s each on 8 vCPUs (AMD EPYC, Intel Xeon).", "DD-RSH-CAM relaxation, with a search for lower states, in our DFT code, 12 runs (48 atoms): 108 to 2,090 s each on 8 vCPUs (AMD EPYC, Intel Xeon).", "DD-RSH-CAM band edges of the host in our DFT code (8 atoms): 13 s on 16 vCPUs (AMD EPYC).", "DD-RSH-CAM relaxation of the host's own cell in our DFT code (8 atoms): 32 s on 8 vCPUs (Intel Xeon).", "DD-RSH-CAM band edges of the host in our DFT code (8 atoms): 18 s on 8 vCPUs (Intel Xeon).", "HSE06 single point of a reference in our DFT code, 2 runs (1 to 2 atoms): 11 to 15 s each on 8 vCPUs (AMD EPYC).", "r²SCAN single point, with a search for lower states, in our DFT code, 5 runs (48 atoms): 40 to 334 s each on 8 vCPUs (AMD EPYC, Intel Xeon).", "r²SCAN single point of a reference in our DFT code, 2 runs (1 to 2 atoms): 4 s each on 8 vCPUs (AMD EPYC)."]}